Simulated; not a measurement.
{"fragment": "SiCl2OC(CH3)(CHC(CH3)(O))", "formula": "SiC5H7O2Cl2", "face": "ScSi(010)", "about": "Part of a network of reactions for the thermal atomic layer deposition of ScSi on itself. The slab was cut from the crystal at rev-vdW-DF2's lattice (a = 3.975, b = 9.870, c = 3.658 Å), and is 7.6 Å thick, with its lowest 50% of atoms held and Sc and Si outermost. In rev-vdW-DF2 it had the lowest surface energy of 26 endings of 9 low-index faces that aren't polar, each in its smallest cell, at chemical potentials midway between those of the film's equilibria with its two neighbouring solids. In rev-vdW-DF2's tests of this slab with Cl, CO and an adatom, a finer k-mesh than the energies' moved an energy of adsorption by up to 0.01 eV (0.6%), a wider cell (where the site was the same) by 0.007 eV (0.3%), and more held layers by 0.02 eV (1.1%), where the percentages are of those energies' mean size. Its low work function can bring the program's warning of density in the vacuum, but 7.5 Å more vacuum moved the energies of HN(CH₃)₂, CH₃ and Br by at most 0.001 eV (0.1% of their binding).", "method": "Plane-wave PAW DFT. rev-vdW-DF2 made the structures and vibrations, from starts that learned potentials proposed, and r²SCAN+rVV10, optB88-vdW and RPBE are single points on those structures. optB88-vdW is close kin to rev-vdW-DF2, so their agreement shows little, and RPBE has no dispersion, so it binds large fragments too weakly. A star marks what is adsorbed. Each fragment is alone in its cell on a clean face, where a film that grows is crowded and rough. Energies are electronic, with no zero-point energy unless they say so. The slab is Sc44Si44, with its lowest 44 atoms held, in a cell of 1.60 nm² by 25 Å, with a dipole correction. Its k-mesh is 2×2 shifted for structures and 2×2 shifted for energies, which are extrapolated from a Gaussian smearing of 0.2 eV. Each energy had a search for lower electronic states. rev-vdW-DF2's also tested for a magnet, and the other methods have spin only where it found one. Free molecules and solids were relaxed in rev-vdW-DF2 too, in cells and meshes of their own, and each method has one cutoff for them and the slab. Atoms count as bonded within 1.22 times the sum of their covalent radii plus 0.1 Å, and hollows of different stacking aren't told apart. Wavenumbers are with the slab held still, so by the reduced mass the stretch of a bond to one of its atoms is too low, by up to about half where that atom is much the lighter.", "search": "The learned potential PET-MAD relaxed 112 starts, which were made by docking it at random sites. It then tried 96 changes to the lowest. Another learned potential relaxed 144 more starts. DFT relaxed 4 of the proposed structures.", "known_errors": ["Against 9 binding energies of H, O and small molecules on Ru, Rh and Ir, derived from measurements, the mean absolute error was 0.33 eV (29% of the mean size) in rev-vdW-DF2, 0.49 (43%) in r²SCAN+rVV10, 0.33 (29%) in optB88-vdW and 0.29 (25%) in RPBE. In rev-vdW-DF2, all of them were too strong. RPBE's error is mostly that of NH₃ and two alkanes, which it binds too weakly or not at all. In rev-vdW-DF2, 7 differences between them of over 0.2 eV (0.61 on average) were 25% off, and 100% had the right sign. So rev-vdW-DF2 missed our pass mark (0.2 eV and 25%, with differences under 50% off and 85% right in sign). Trends between faces are barely tested. No measured case had a halogen, a precursor or a large ligand, or was on Mo or a compound.", "A random 75 early fragments were searched again, about three times as hard and from another seed. In rev-vdW-DF2 that found a state over 0.1 eV lower (3% of a mean formation energy) in 6 of them, by at most 0.8 eV. The larger ones among them had had about 50 to 65 starts on PET-MAD, where later ones have 112."], "first_starts_that_became_something_else_on_PET-MAD": {"SiOC(CH3)(CHC(CH3)(O))* + 2 Cl*": 17, "SiClOC(CH3)(CHC(CH3)(O))* + Cl*": 15, "acac* + 2 Cl* + Si*": 5, "cyclo[C(CH3)(CHC(CH3)(O))OSi]* + 2 Cl*": 4, "others": 14}, "formation_energy_eV": {"reaction": "5 CH4(g) + 2 H2O(g) + SiH4(g) + 2 HCl(g) → SiCl2OC(CH3)(CHC(CH3)(O))* + 11.5 H2(g)", "rev-vdW-DF2": -0.69, "r²SCAN+rVV10": -0.11, "optB88-vdW": -1.13, "RPBE": 2.48, "range": "3.61 eV, 327% of their mean size (1.02 eV without RPBE)", "signs": "differ, but only by RPBE's"}, "in_rev-vdW-DF2": {"bonded": "C to 1 Sc (×3); O to 1 Sc (×2); C to 2 Sc; H to 1 Sc; Si to 2 Sc; Cl to 1 Sc", "bonds_to_the_slab_Å": {"C1–Sc(s)": [2.82], "O6–Sc(s)": [2.02], "C7–Sc(s)": [2.77], "C9–Sc(s)": [2.36, 2.61], "C10–Sc(s)": [2.54], "H12–Sc(s)": [2.27], "O14–Sc(s)": [2.27], "Si15–Sc(s)": [2.76, 3.31], "Cl17–Sc(s)": [2.6]}, "own_bonds_Å": {"C1–C5": 1.51, "C5–O6": 1.33, "C5–C7": 1.39, "C7–C9": 1.48, "C9–C10": 1.51, "C9–O14": 1.47, "O14–Si15": 1.72, "Si15–Cl16": 2.14, "Si15–Cl17": 2.4}, "bader_charge_e": -2.11, "bader_charges_e": {"C1": -0.04, "C5": 0.56, "O6": -1.21, "C7": -0.12, "C9": 0.08, "C10": -0.06, "O14": -1.35, "Si15": 1.42, "Cl16": -0.75, "Cl17": -0.72}, "work_function_eV": {"clean": 2.94, "with_it": 3.74}, "d_band_centre_of_the_bonded_atoms_when_clean_eV": 1.38, "largest_move_of_a_slab_atom_Å": 0.37, "wavenumbers_cm-1": "44 61 74 89 107 115 127 145 158 171 184 207 241 264 270 285 299 330 338 379 424 438 466 512 571 645 736 798 896 932 983 990 999 1051 1151 1194 1313 1338 1353 1376 1403 1460 1490 1516 2705 2780 2909 2947 2948 3009 3046", "poses_and_their_eV_above_it_on_the_structures_mesh": [["C to 1 Sc (×3); O to 1 Sc (×2); C to 2 Sc; H to 1 Sc; Si to 2 Sc; Cl to 1 Sc", 0.0], ["O to 1 Sc (×2); C to 1 Sc; C to 2 Sc; Cl to 1 Sc (×2)", 0.06], ["O to 1 Sc (×2); C to 1 Sc (×2); C to 2 Sc; Si to 1 Sc; Cl to 1 Sc", 0.07], ["O to 1 Sc (×2); C to 2 Sc; Cl to 1 Sc (×2)", 0.15]], "structure_Å": "C1 0.00 0.00 2.88; H2 0.55 -0.67 2.17; H3 -0.08 -0.64 3.78; H4 0.62 0.87 3.13; C5 -1.37 0.38 2.38; O6 -2.12 -0.64 1.96; C7 -1.78 1.70 2.42; H8 -1.07 2.40 2.86; C9 -3.08 2.30 2.04; C10 -4.32 1.65 2.62; H11 -4.26 0.56 2.46; H12 -5.28 2.05 2.22; H13 -4.40 1.80 3.71; O14 -2.97 3.74 2.29; Si15 -3.94 5.16 2.30; Cl16 -3.62 5.71 4.35; Cl17 -6.22 4.52 2.61; Sc(s) 0.40 0.41 0.12; Sc(s) -2.44 -1.63 0.23; Sc(s) -2.01 3.42 0.26; Sc(s) -4.65 1.50 0.11; Sc(s) -4.13 6.79 0.08; Sc(s) -7.07 4.67 0.16"}, "run_times": ["a search for a fragment's poses with the learned potential PET-MAD (105 atoms): 1,129 s on 16 vCPUs (AMD EPYC).", "relaxations with a learned potential, and not DFT (105 atoms): 38 s on one shared H100.", "rev-vdW-DF2 relaxation of a slab, 5 runs (88 to 105 atoms): 95 to 428 s each on 16 vCPUs (AMD EPYC, Intel Xeon).", "rev-vdW-DF2 single point on a slab, with a search for lower electronic states, 4 runs (88 to 105 atoms): 84 to 347 s each on 16 vCPUs (AMD EPYC, Intel Xeon).", "r²SCAN+rVV10 single point on a slab, with a search for lower electronic states, 2 runs (88 to 105 atoms): 126 to 193 s each on 16 vCPUs (AMD EPYC).", "optB88-vdW single point on a slab, with a search for lower electronic states, 2 runs (88 to 105 atoms): 48 to 60 s each on 16 vCPUs (AMD EPYC, Intel Xeon).", "RPBE single point on a slab, with a search for lower electronic states, 2 runs (88 to 105 atoms): 28 to 42 s each on 16 vCPUs (AMD EPYC).", "rev-vdW-DF2 force constants of an adsorbate by finite differences in the DFT code, 3 runs (105 atoms): 825 to 1,480 s each on 16 vCPUs (AMD EPYC, Intel Xeon)."]}